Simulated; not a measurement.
{"formula": "K2PdBr2Cl4", "space_group": "I4/mmm", "property": "Bader charges", "method": {"name": "r²SCAN+rVV10, with Bader's analysis of the density", "program": "our DFT code", "known_error": "In our tests on over 100 crystals, our DFT code's and VASP's mean charges of an element differed by 0.01 e in the median, and by about 0.3 e at most, in perchlorates, where our DFT code's match a calculation with all the electrons."}, "notes": ["A Bader charge is not an oxidation state: in a salt it's usually smaller, and in an alloy it also counts how the atoms share the space.", "Our own script averages the atoms' charges, and gives any maximum of the density on a bond between two like atoms of a non-metal or metalloid to those atoms."], "caution": "The crystal's structure or ground state is in some doubt; see the notes after the results.", "values": {"mean_charges_e": {"K": 0.88, "Pd": 0.92, "Br": -0.37, "Cl": -0.48}, "mean_basin_volumes_Å3": {"K": 21.4, "Pd": 12.9, "Br": 33.0, "Cl": 28.9}}, "structure": {"cell": {"a": 6.951, "c": 9.818}, "sites": [["K", "4d", 0, 0.5, 0.25], ["Pd", "2a", 0, 0, 0], ["Br", "4e", 0, 0, 0.2516], ["Cl", "8h", 0.2366, 0.2366, 0]], "relaxed_in": "r²SCAN+rVV10", "starting_structure": "a calculated one from the Alexandria database"}, "ground_state": {"method": "r²SCAN+rVV10", "program": "our DFT code", "energy_above_hull_meV_per_atom": 6, "magnetic_order": "none"}, "notes_on_the_results": {"notes": ["The remaining notes are on the crystal's structure and ground state.", "In our tests on compounds of Rh, Ir, Pd, Pt or Au with oxygen or a halogen, so narrow a gap in r²SCAN+rVV10 was typically 45 to 65% narrower than HSE06's, which may itself be too wide."]}, "run_times": {"this_property": ["Our DFT code, r²SCAN+rVV10 single point with Bader charges (9 atoms, 192 k-points): 10 s on 4 vCPUs (AMD EPYC)."]}}